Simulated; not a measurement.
{"formula": "HgBeS2", "space_group": "Pna2_1", "property": "electronic permittivity and Born charges", "method": {"name": "HSE06 perturbation theory, with the ions held, on the structure from r²SCAN", "program": "dft", "known_error": "In our tests of HSE06 on 19 crystals without moments, the electronic permittivity was typically 2% from the measured one, and at worst 35% too low."}, "notes": ["The indices and the reflectance, at normal incidence, hold well below the gap and above the vibrations, and the polarisability is by Clausius and Mossotti's relation. A single permittivity is a mean over directions, and the single index and the reflectance follow from the mean electronic permittivity. The principal indices are listed lowest first, and the birefringence is their spread.", "Tensors have x along a and y in the plane of a and b, and a Born tensor is that of the atom at its site's listed position, with a row for each direction of the field. An element's sites are numbered in the structure's order.", "The structure's stability wasn't tested in HSE06.", "The values leave out spin–orbit coupling.", "The remaining notes are on the crystal's structure and ground state.", "The gap in r²SCAN is typically 20 to 30% too narrow, by our tests."], "values": {"electronic_permittivity": 6.18, "refractive_index": 2.49, "principal_refractive_indices": [2.42, 2.516, 2.522], "birefringence": 0.102, "reflectance_below_the_gap": 0.182, "electronic_polarisability_Å3_per_formula_unit": 11.6, "electronic_permittivity_tensor": [[5.86, 0, 0], [0, 6.36, 0], [0, 0, 6.33]], "born_charges_e": [{"site": "Hg", "mean": 2.48, "tensor": [[2.36, -0.19, 0.11], [0.17, 2.51, 0.2], [-0.12, -0.22, 2.58]]}, {"site": "Be", "mean": 1.8, "tensor": [[1.8, 0.21, -0.1], [-0.2, 1.74, -0.3], [0.12, 0.27, 1.87]]}, {"site": "S1", "mean": -2.17, "tensor": [[-1.96, -0.08, -0.02], [-0.07, -2.13, -0.1], [-0.06, -0.16, -2.43]]}, {"site": "S2", "mean": -2.11, "tensor": [[-2.21, 0.16, 0.03], [0.06, -2.11, 0.07], [0.04, 0.04, -2.02]]}]}, "structure": {"cell": {"a": 6.446, "b": 7.65, "c": 6.249}, "sites": [["Hg", "4a", 0.0867, 0.1249, 0], ["Be", "4a", 0.0701, 0.6254, 0.0065], ["S", "4a", 0.0507, 0.5936, 0.6683], ["S", "4a", 0.1122, 0.1553, 0.5956]], "relaxed_in": "r²SCAN", "starting_structure": "a calculated one from the Alexandria database"}, "ground_state": {"method": "r²SCAN", "program": "dft", "energy_above_hull_meV_per_atom": 44, "magnetic_order": "none"}, "run_times": {"this_property": ["HSE06 single point (16 atoms, 3×3×3 k-mesh): 28 s on 16 vCPUs (AMD EPYC).", "HSE06 DFPT permittivity and Born charges with their ground state (16 atoms, 3×3×3 k-mesh, further k-points of its own for the field's response): 2.6 min on 32 vCPUs (AMD EPYC).", "Together these used 90 vCPU-minutes."]}}